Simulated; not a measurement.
{"material": "amorphous SiO₂/largely crystalline HfO₂ with an oxide layer of 75% Pm and 25% W", "family": "dipole layers between amorphous silica and largely crystalline hafnia", "design": {"dopant": "W", "codopant": "Pm", "share": 75}, "added_cations_1e14_per_cm2": {"Pm": 5.44, "W": 1.81}, "method": "Learned potentials made this structure. NEP89 quenched the two films, and PET-MAD relaxed them, and then, with every mass set to 25 u, melted the middle of the stack at 5000 K, held it at 3200 K for 4.5 ps, cooled it to 1400 K in 9 ps and then to 100 K, and relaxed it. r²SCAN in our DFT code at 500 eV (PAW, Γ point, dipole correction) then relaxed it for up to 12 steps, towards 0.12 eV/Å. Atoms tagged 0 stayed where the potentials put them, and those tagged 2 moved as one body. The undoped stacks' and crystalline oxides' values were calculated beforehand in our DFT code, with the same PAW files. A threshold shift is the vacuum step of a blank, which is the same stack with a layer of HfO₂, less this stack's. The learned potential is poor for open 4f shells, so it melted La in place of Pm, and only the DFT relaxation tells the two apart. There Pm is trivalent, with its 4f electrons held in the core, so their levels are left out of the gap.", "check_against_measurements": "This method missed its check: for six elements, differences between mean shifts were 0.32 V off, where 0.25 was allowed and predicting no change gives 0.44. That supports a large change's direction, and not its size. The other quantities are unchecked. No measured shift was compared for Pm. No measured shift was compared for W.", "limits": "There is no silicon channel, gate metal or fixed charge, and the layer was put at the interface by hand. The potentials have no explicit long-range electrostatics. PET-MAD's energies favour large dipoles more than r²SCAN's do, so it probably exaggerates differences between layers. The slab's free faces can set its gap. The melt's height is fixed by an assumed volume for each oxide, which the added thickness mostly repeats.", "note": "This is one small glass. Its step scatters from glass to glass by 0.6 to 1.2 V, depending on the layer, so only the mean of many is a prediction. A state's shares are as our DFT code divides it among the atoms, and another division would give other shares.", "caution": "Some of these results are doubtful; see the notes after them.", "zero_of_the_shifts": "The blank only adds HfO₂ to HfO₂, which should shift nothing, yet its vacuum step lies 0.26 ± 0.05 V from that of the stack with no layer, for an unknown cause. So the zero of these shifts is unsure by about that much, and those from the blank were mostly more negative than the measured ones.", "threshold_shift_of_all_cells_V": {"mean": -0.418, "standard_error": 0.075, "cells": 128, "mean_from_the_stack_with_no_layer": -0.153}, "r2SCAN": {"vacuum_step_hafnia_less_silica_eV": -1.502, "slab_gap_eV": 4.022, "highest_filled_state_shares": {"Si": 0.03, "O": 0.96, "Hf": 0.0, "Pm": 0.01, "W": 0.0}, "lowest_empty_state_shares": {"Si": 0.0, "O": 0.41, "Hf": 0.05, "Pm": 0.05, "W": 0.48}, "threshold_shift_V": -0.339, "largest_force_left_eV_per_angstrom": 0.064, "dopants": {"Pm": {"effective_coordination_number": 6.0, "oxygen_bond_angstrom": 2.369, "share_of_its_oxygens_on_Si": 0.43, "share_of_its_oxygens_on_Hf": 0.47}, "W": {"effective_coordination_number": 4.21, "oxygen_bond_angstrom": 1.806, "share_of_its_oxygens_on_Si": 0.11, "share_of_its_oxygens_on_Hf": 0.33}}, "Si_O_Si_bridges": 42, "oxygens_on_one_Si": 12, "O_O_bonds": 0}, "structure_from_the_learned_potentials": {"cell_angstrom": [10.5, 10.5, 30.0], "elements": "Si O O O O Si Si O O O Si O Si O O Si Si O Si Si O O O O O O O Si O O Si O O O O O O O Si O Si Si O O Si O Si O O O O Si O O O O Si O O O Si O O Si O O Si O O Si Si Si O O O O Hf O O Hf Hf O O O O O Hf O O O O O Hf O O O Hf O O O O O O Hf O O Hf Hf Hf O O O O O Hf O O Hf Hf Hf O O Hf O O Hf O O O O Hf Hf O O Hf O Hf O Hf Hf O Hf Hf O O O Pm O Pm O O O O Pm Pm O O O W W O O Pm Pm O O O", "tags": "11111010010010001101010101001101001111001001101010010010000111100101101111211121121112111212112221221111212212122111111222222121212211222212222211111111111111111111111", "positions_angstrom": [[8.395, 3.569, 16.734], [6.382, 8.602, 12.416], [0.579, 0.412, 12.282], [9.512, 4.559, 13.093], [1.64, 5.282, 14.596], [1.683, 9.349, 6.025], [9.14, 6.864, 9.722], [3.358, 4.165, 8.621], [4.925, 0.256, 5.782], [8.033, 7.783, 10.476], [9.61, 0.079, 6.209], [5.833, 0.377, 8.249], [2.773, 3.289, 11.298], [0.012, 7.313, 8.901], [5.95, 8.423, 5.453], [5.747, 9.278, 8.519], [7.897, 2.406, 10.112], [1.764, 3.012, 12.503], [7.364, 8.308, 6.297], [5.54, 2.194, 11.804], [2.105, 6.207, 7.868], [2.11, 4.661, 10.545], [8.967, 1.576, 6.031], [8.661, 0.294, 13.497], [4.511, 8.769, 7.574], [5.548, 9.085, 10.063], [7.072, 8.589, 7.88], [4.584, 9.181, 5.98], [8.778, 1.405, 11.034], [5.198, 0.53, 11.981], [1.116, 0.447, 8.33], [4.322, 3.288, 11.877], [8.209, 4.13, 6.721], [3.106, 8.949, 5.302], [8.7, 7.911, 13.201], [4.164, 4.618, 14.521], [6.304, 2.236, 10.347], [6.546, 2.53, 12.988], [8.014, 2.541, 6.953], [8.266, 6.064, 8.622], [7.614, 7.58, 12.056], [0.682, 6.831, 7.497], [0.907, 7.991, 6.418], [9.649, 9.494, 11.128], [5.26, 9.464, 11.597], [1.533, 2.036, 8.315], [9.39, 0.339, 12.08], [8.243, 2.182, 8.525], [2.875, 6.425, 12.702], [2.145, 10.183, 7.337], [6.48, 2.259, 6.546], [0.764, 9.708, 11.149], [10.131, 0.107, 7.767], [10.202, 5.732, 6.841], [9.822, 4.426, 16.679], [7.892, 6.78, 6.128], [8.597, 5.654, 7.072], [3.987, 2.076, 7.355], [8.492, 9.428, 5.89], [7.372, 5.942, 12.146], [3.12, 5.883, 14.275], [3.271, 6.812, 10.053], [8.29, 3.876, 10.658], [5.31, 1.259, 6.986], [0.48, 10.253, 5.331], [3.126, 2.149, 10.124], [3.064, 2.584, 8.553], [1.362, 10.268, 9.778], [3.842, 8.76, 11.9], [2.675, 5.5, 9.188], [2.934, 7.508, 11.489], [8.645, 4.945, 11.797], [7.407, 7.697, 17.046], [3.701, 0.417, 20.901], [1.952, 9.306, 22.884], [8.28, 2.861, 18.213], [7.001, 9.334, 18.391], [5.254, 3.057, 19.547], [8.95, 9.306, 22.883], [3.619, 9.467, 19.14], [1.97, 6.853, 20.575], [3.702, 8.98, 24.697], [3.81, 8.11, 20.725], [3.185, 9.674, 16.906], [2.205, 2.962, 16.362], [1.948, 1.334, 22.683], [0.216, 9.263, 19.255], [0.239, 5.452, 20.995], [3.757, 5.502, 21.007], [5.451, 4.054, 22.883], [1.812, 0.2, 19.04], [8.952, 4.058, 22.886], [5.54, 6.985, 20.541], [7.149, 0.12, 21.091], [3.701, 1.287, 24.637], [0.2, 6.539, 24.648], [3.703, 10.419, 23.166], [5.602, 5.608, 19.06], [7.202, 6.538, 24.642], [1.952, 4.058, 22.881], [1.982, 8.219, 19.013], [7.403, 2.61, 20.694], [5.482, 0.132, 18.966], [5.607, 1.357, 20.572], [0.204, 3.728, 24.696], [5.375, 2.658, 16.585], [5.451, 7.834, 24.273], [0.2, 10.421, 23.167], [7.094, 4.132, 19.407], [7.2, 3.728, 24.698], [0.137, 0.058, 21.033], [0.2, 8.982, 24.696], [8.949, 1.334, 22.686], [8.805, 5.3, 19.094], [3.782, 4.452, 19.188], [8.82, 10.274, 19.058], [3.749, 7.066, 15.128], [8.871, 1.204, 20.54], [9.051, 6.727, 20.545], [8.95, 7.834, 24.274], [8.952, 6.585, 22.689], [3.703, 6.538, 24.645], [5.451, 2.582, 24.272], [5.449, 1.333, 22.686], [0.201, 1.288, 24.639], [1.76, 1.427, 20.583], [7.199, 8.979, 24.697], [10.466, 2.439, 20.307], [5.449, 6.581, 22.689], [7.197, 5.449, 21.066], [8.951, 2.583, 24.272], [1.95, 7.835, 24.277], [1.428, 8.241, 11.518], [2.089, 5.609, 19.009], [0.202, 5.173, 23.174], [5.452, 9.304, 22.881], [3.702, 5.172, 23.172], [7.202, 1.287, 24.644], [8.897, 6.363, 17.182], [7.202, 5.17, 23.171], [1.95, 6.585, 22.692], [1.951, 2.583, 24.269], [7.202, 10.421, 23.17], [3.701, 3.729, 24.697], [3.949, 4.722, 17.216], [9.65, 7.577, 18.627], [0.52, 3.056, 14.35], [4.017, 1.883, 14.574], [0.219, 6.707, 13.416], [9.712, 5.968, 10.978], [1.34, 8.656, 14.649], [5.158, 8.169, 18.53], [9.709, 7.062, 15.562], [0.432, 4.063, 18.808], [8.811, 9.184, 15.28], [0.209, 9.494, 17.045], [1.217, 0.823, 15.257], [8.402, 2.581, 15.494], [3.871, 3.204, 15.752], [1.637, 9.784, 15.979], [7.302, 7.927, 20.132], [7.337, 4.866, 16.878], [6.476, 1.367, 14.879], [5.274, 6.529, 16.718], [0.188, 7.984, 20.857], [7.174, 10.189, 16.57], [2.498, 2.973, 19.626]]}, "structure_after_r2SCAN": {"cell_angstrom": [10.5, 10.5, 30.0], "elements": "Si O O O O Si Si O O O Si O Si O O Si Si O Si Si O O O O O O O Si O O Si O O O O O O O Si O Si Si O O Si O Si O O O O Si O O O O Si O O O Si O O Si O O Si O O Si Si Si O O O O Hf O O Hf Hf O O O O O Hf O O O O O Hf O O O Hf O O O O O O Hf O O Hf Hf Hf O O O O O Hf O O Hf Hf Hf O O Hf O O Hf O O O O Hf Hf O O Hf O Hf O Hf Hf O Hf Hf O O O Pm O Pm O O O O Pm Pm O O O W W O O Pm Pm O O O", "tags": "11111010010010001101010101001101001111001001101010010010000111100101101111211121121112111212112221221111212212122111111222222121212211222212222211111111111111111111111", "positions_angstrom": [[8.657, 3.409, 16.484], [6.433, 8.517, 12.433], [0.529, 0.332, 12.237], [9.651, 4.555, 13.076], [1.764, 5.252, 14.482], [1.683, 9.349, 6.025], [9.15, 6.847, 9.716], [3.358, 4.165, 8.621], [4.925, 0.256, 5.782], [8.016, 7.724, 10.469], [9.61, 0.079, 6.209], [5.833, 0.377, 8.249], [2.82, 3.273, 11.277], [0.012, 7.313, 8.901], [5.95, 8.423, 5.453], [5.747, 9.278, 8.519], [7.906, 2.397, 10.098], [1.84, 2.958, 12.48], [7.364, 8.308, 6.297], [5.614, 2.212, 11.762], [2.105, 6.207, 7.868], [2.126, 4.663, 10.552], [8.967, 1.576, 6.031], [8.574, 0.114, 13.35], [4.511, 8.769, 7.574], [5.616, 9.063, 10.067], [7.072, 8.589, 7.88], [4.584, 9.181, 5.98], [8.75, 1.332, 10.97], [5.379, 0.511, 11.978], [1.116, 0.447, 8.33], [4.382, 3.282, 11.803], [8.209, 4.13, 6.721], [3.106, 8.949, 5.302], [8.857, 7.822, 13.092], [4.291, 4.542, 14.202], [6.308, 2.263, 10.276], [6.695, 2.615, 12.853], [8.014, 2.541, 6.953], [8.266, 6.064, 8.622], [7.671, 7.505, 12.05], [0.682, 6.831, 7.497], [0.907, 7.991, 6.418], [9.667, 9.436, 10.966], [5.356, 9.44, 11.604], [1.533, 2.036, 8.315], [9.363, 0.24, 11.965], [8.243, 2.182, 8.525], [2.938, 6.437, 12.62], [2.145, 10.183, 7.337], [6.48, 2.259, 6.546], [0.775, 9.663, 11.09], [10.131, 0.107, 7.767], [10.202, 5.732, 6.841], [10.091, 4.267, 16.434], [7.892, 6.78, 6.128], [8.597, 5.654, 7.072], [3.987, 2.076, 7.355], [8.492, 9.428, 5.89], [7.429, 5.872, 12.185], [3.244, 5.83, 14.157], [3.327, 6.811, 10.009], [8.377, 3.834, 10.666], [5.31, 1.259, 6.986], [0.48, 10.253, 5.331], [3.142, 2.127, 10.108], [3.064, 2.584, 8.553], [1.414, 10.266, 9.761], [3.9, 8.79, 11.872], [2.675, 5.5, 9.188], [3.003, 7.536, 11.43], [8.716, 4.896, 11.812], [7.641, 7.576, 16.599], [3.888, 0.375, 20.463], [2.149, 9.275, 22.448], [8.549, 2.718, 17.972], [7.182, 9.253, 17.977], [5.427, 3.005, 19.17], [9.148, 9.275, 22.446], [3.805, 9.42, 18.656], [2.176, 6.829, 20.133], [3.9, 8.949, 24.261], [4.005, 8.073, 20.266], [3.38, 9.694, 16.5], [2.501, 2.849, 16.017], [2.145, 1.303, 22.246], [0.401, 9.232, 18.838], [0.447, 5.415, 20.569], [3.958, 5.467, 20.58], [5.648, 4.024, 22.447], [1.993, 0.156, 18.601], [9.149, 4.027, 22.45], [5.714, 6.931, 20.121], [7.359, 0.078, 20.657], [3.898, 1.256, 24.201], [0.398, 6.508, 24.211], [3.9, 10.388, 22.73], [5.793, 5.554, 18.649], [7.399, 6.507, 24.206], [2.15, 4.027, 22.445], [2.163, 8.177, 18.577], [7.557, 2.57, 20.341], [5.686, 0.051, 18.551], [5.795, 1.292, 20.149], [0.401, 3.697, 24.26], [5.698, 2.593, 16.229], [5.648, 7.803, 23.837], [0.398, 10.39, 22.731], [7.27, 4.075, 19.036], [7.397, 3.698, 24.262], [0.318, 0.021, 20.588], [0.398, 8.951, 24.26], [9.146, 1.304, 22.25], [9.016, 5.232, 18.748], [3.951, 4.384, 18.769], [9.006, 10.216, 18.625], [3.947, 6.969, 15.011], [9.05, 1.202, 20.061], [9.233, 6.714, 20.134], [9.148, 7.804, 23.837], [9.15, 6.555, 22.252], [3.9, 6.507, 24.209], [5.648, 2.552, 23.836], [5.646, 1.302, 22.25], [0.398, 1.257, 24.203], [1.953, 1.37, 20.147], [7.397, 8.948, 24.261], [10.67, 2.409, 19.966], [5.646, 6.55, 22.253], [7.37, 5.408, 20.649], [9.149, 2.552, 23.836], [2.148, 7.804, 23.84], [1.474, 8.211, 11.443], [2.278, 5.568, 18.584], [0.399, 5.142, 22.737], [5.65, 9.274, 22.444], [3.9, 5.141, 22.735], [7.399, 1.256, 24.207], [9.135, 6.255, 16.826], [7.399, 5.139, 22.735], [2.147, 6.555, 22.256], [2.149, 2.552, 23.832], [7.4, 10.39, 22.733], [3.898, 3.698, 24.26], [4.234, 4.611, 16.834], [9.825, 7.528, 18.229], [0.673, 3.1, 14.332], [4.333, 1.721, 14.275], [0.402, 6.612, 13.208], [9.748, 5.95, 10.965], [1.507, 8.631, 14.275], [5.35, 8.085, 18.052], [10.036, 6.975, 15.299], [0.6, 4.075, 18.598], [9.031, 9.05, 15.043], [0.389, 9.468, 16.637], [1.36, 0.833, 14.899], [8.701, 2.424, 15.243], [4.158, 3.089, 15.396], [1.822, 9.789, 15.576], [7.484, 7.867, 19.713], [7.59, 4.699, 16.604], [6.748, 1.281, 14.612], [5.57, 6.393, 16.401], [0.384, 7.948, 20.44], [7.372, 10.092, 16.183], [2.641, 2.938, 19.195]]}, "notes_on_the_results": {"known_limit": "Where our DFT code holds a lanthanide's 4f shell in the core, it uses pslibrary's PAW files with an added f projector. That projector was set by agreement with VASP, so a repeat in VASP isn't wholly independent. "}, "run_times": ["melt and quench of 2 cells with the learned potential PET-MAD, 64 runs (167 atoms): 3,200 to 5,192 s each on 4 vCPUs (AMD EPYC, Intel Xeon).", "r²SCAN relaxation in our DFT code, 128 runs (167 atoms): 168 to 844 s each on 16 vCPUs (AMD EPYC, Intel Xeon).", "HSE06 single point in our DFT code, 4 runs (167 atoms): 476 to 1,114 s each on 16 vCPUs (AMD EPYC, Intel Xeon)."]}